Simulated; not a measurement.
{"material": "amorphous Be₀.₅Hf₀.₅O₀.₉₁N₀.₃₉ on monolayer MoS₂", "family": "amorphous insulators on monolayer channels", "design": {"channel": "MoS2", "host": "Hf", "guest": "Be", "share": 0.5, "nitrogen": 0.3}, "what": "one cell of amorphous Be₀.₅Hf₀.₅O₀.₉₁N₀.₃₉", "formula": "Be26Hf26N20O48", "method": "Quenched from the melt with the learned potential PET-MAD, which also gave the vibrations, and relaxed with its cell in r²SCAN (our DFT code). The gap with vibrations is from one snapshot, so its difference from the gap at rest is noisy. A gap is at Γ. It passes over one filled level for every 20 anions, and up to as many empty ones that are spread over fewer than ten atoms. The optical permittivity is from r²SCAN in VASP.", "check_against_measurements": {"summary": "This method failed its check, against 20 barriers for holes by photoemission on MoS₂ and WS₂ of one or more layers. A change of insulator was 1.31 eV off (root mean square), where 0.5 was allowed and predicting no change gives 1.28. The values were 1.0 eV off, and the worst, one each of TiO₂ and ZnO, 2.5 eV. Three changes of channel on silica were 0.95 eV off, against 0.57. Six conduction edges by internal photoemission were from 0.4 eV too low to 1.4 eV too high. These figures are from before hydrogen was tethered to the anions in the melt. The channel's gap, which the barrier for electrons subtracts, is unchecked, as are the density, the permittivity and the bonds.", "properties": {}}, "caveats": ["By our own rule, a cell is partly crystallised if its cations' strongest Bragg peak is over half a perfect crystal's. Glassy ones have 0.15 to 0.4 of it, and some lie between.", "The hybrid's gaps of these glasses can miss those of real films by about 2 eV either way. Silica's is 9.9 eV against a measured 8.9 (Afanas'ev and Stesmans, 2000)."], "quench_ps": 14.7, "partly_crystallised": false, "density_g_cm3": 7.153, "optical_permittivity_zz": 4.396, "gap_ev": {"r2scan": 3.799, "hse06": 4.652, "dielectric_dependent_pbe0": 5.211, "dielectric_dependent_pbe0_with_vibrations": 5.237}, "cations": {"Be": {"anions_around": 3.385, "median_bond_angstrom": 1.607}, "Hf": {"anions_around": 5.846, "median_bond_angstrom": 2.12}}, "largest_force_left_ev_angstrom": 0.023, "structure_from_learned_potential": {"lattice_angstrom": [[11.148, 0.0, 0.0], [0.0, 11.148, 0.0], [0.0, 0.0, 11.148]], "sites_fractional": [["N", 0.2057, 0.139, 0.4032], ["O", 0.4473, 0.5295, 0.3515], ["N", 0.6533, 0.4222, 0.5293], ["O", 0.0214, 0.041, 0.586], ["N", 0.7132, 0.9766, 0.0716], ["O", 0.9195, 0.2639, 0.0561], ["O", 0.4424, 0.1148, 0.591], ["Hf", 0.6256, 0.5625, 0.3797], ["Hf", 0.6139, 0.065, 0.9548], ["Hf", 0.1376, 0.0769, 0.2372], ["O", 0.5257, 0.559, 0.1292], ["N", 0.2916, 0.4436, 0.7535], ["O", 0.2626, 0.5186, 0.51], ["N", 0.2463, 0.943, 0.6768], ["Be", 0.5766, 0.8544, 0.3422], ["N", 0.5844, 0.7272, 0.2812], ["Hf", 0.7954, 0.0891, 0.7347], ["Be", 0.3429, 0.4511, 0.408], ["Hf", 0.0841, 0.9551, 0.7906], ["Hf", 0.1809, 0.7033, 0.0335], ["O", 0.8474, 0.577, 0.6325], ["Hf", 0.4129, 0.6682, 0.2367], ["Hf", 0.6596, 0.7974, 0.118], ["Be", 0.2232, 0.1764, 0.9014], ["Hf", 0.9842, 0.6965, 0.5675], ["Hf", 0.8021, 0.0177, 0.2378], ["Be", 0.3486, 0.9049, 0.1485], ["O", 0.4725, 0.9481, 0.9008], ["O", 0.8684, 0.1183, 0.396], ["Be", 0.0385, 0.7287, 0.8528], ["Be", 0.8304, 0.6477, 0.9746], ["Be", 0.2247, 0.8044, 0.3147], ["Hf", 0.1702, 0.9976, 0.5045], ["O", 0.4703, 0.9361, 0.3734], ["Hf", 0.0914, 0.4389, 0.4327], ["Hf", 0.9273, 0.7176, 0.2992], ["Be", 0.625, 0.544, 0.0363], ["O", 0.8002, 0.5877, 0.3166], ["O", 0.5061, 0.1497, 0.0697], ["N", 0.8994, 0.9855, 0.8379], ["Hf", 0.9056, 0.3955, 0.6397], ["N", 0.908, 0.3779, 0.4466], ["Be", 0.7935, 0.8969, 0.4828], ["N", 0.97, 0.0327, 0.1631], ["O", 0.0951, 0.4469, 0.0499], ["Be", 0.5053, 0.7373, 0.6271], ["O", 0.7461, 0.9649, 0.5975], ["O", 0.7247, 0.8087, 0.7821], ["N", 0.0803, 0.4377, 0.6276], ["Hf", 0.5201, 0.2895, 0.5676], ["Be", 0.3838, 0.128, 0.1399], ["O", 0.8135, 0.8244, 0.2084], ["Be", 0.6644, 0.3031, 0.8008], ["Be", 0.0098, 0.3304, 0.1426], ["N", 0.5354, 0.3095, 0.7459], ["O", 0.596, 0.6605, 0.5348], ["O", 0.7054, 0.1842, 0.2316], ["O", 0.3795, 0.2296, 0.2388], ["Hf", 0.5693, 0.3032, 0.1622], ["O", 0.2257, 0.31, 0.9437], ["O", 0.3536, 0.7382, 0.9393], ["Be", 0.2224, 0.4606, 0.6298], ["Be", 0.4329, 0.842, 0.9726], ["O", 0.344, 0.1563, 0.8342], ["O", 0.6479, 0.3909, 0.298], ["N", 0.5198, 0.8826, 0.6366], ["O", 0.4727, 0.8467, 0.1072], ["Be", 0.9943, 0.5303, 0.1151], ["Be", 0.652, 0.9009, 0.7026], ["Hf", 0.4113, 0.0076, 0.7349], ["O", 0.8806, 0.5284, 0.0224], ["O", 0.6948, 0.932, 0.3811], ["O", 0.8649, 0.2117, 0.6189], ["O", 0.2703, 0.793, 0.181], ["Hf", 0.1237, 0.4397, 0.8526], ["O", 0.9621, 0.3646, 0.8241], ["O", 0.4157, 0.3631, 0.0607], ["Be", 0.1795, 0.9842, 0.0025], ["O", 0.5489, 0.6575, 0.7586], ["Hf", 0.2459, 0.3753, 0.1376], ["O", 0.3813, 0.3216, 0.4602], ["O", 0.1419, 0.9091, 0.3466], ["Hf", 0.826, 0.3719, 0.9499], ["O", 0.7434, 0.4208, 0.7831], ["O", 0.3577, 0.7035, 0.6383], ["O", 0.0397, 0.6671, 0.1492], ["Hf", 0.759, 0.2743, 0.3963], ["N", 0.0219, 0.5974, 0.4089], ["Hf", 0.563, 0.0042, 0.5054], ["O", 0.3053, 0.7159, 0.3807], ["N", 0.9011, 0.8083, 0.4585], ["Be", 0.3158, 0.2316, 0.3697], ["N", 0.1336, 0.8575, 0.9405], ["Be", 0.2565, 0.8029, 0.6389], ["O", 0.1202, 0.2481, 0.1774], ["O", 0.6383, 0.1769, 0.4898], ["N", 0.2765, 0.0269, 0.1178], ["N", 0.1105, 0.0922, 0.9221], ["O", 0.2337, 0.4164, 0.3124], ["O", 0.0032, 0.7954, 0.7291], ["O", 0.661, 0.4013, 0.036], ["Be", 0.8583, 0.8339, 0.827], ["Be", 0.8974, 0.4854, 0.3393], ["Hf", 0.9388, 0.092, 0.9941], ["Be", 0.4242, 0.5096, 0.0483], ["O", 0.3014, 0.5613, 0.11], ["Be", 0.9287, 0.1235, 0.5212], ["O", 0.9108, 0.7341, 0.9126], ["N", 0.7416, 0.2008, 0.8837], ["Hf", 0.3539, 0.6185, 0.8056], ["O", 0.4537, 0.5127, 0.9111], ["O", 0.1618, 0.7487, 0.5564], ["Hf", 0.67, 0.5457, 0.6583], ["Hf", 0.399, 0.3395, 0.8598], ["Be", 0.6466, 0.7164, 0.8486], ["O", 0.6266, 0.0345, 0.7698], ["N", 0.1508, 0.6205, 0.8664], ["Be", 0.268, 0.6618, 0.5041], ["N", 0.6833, 0.6701, 0.9839], ["O", 0.9676, 0.4364, 0.227]]}, "structure_after_r2scan": {"lattice_angstrom": [[11.052, 0.044, -0.15], [0.044, 11.191, -0.036], [-0.15, -0.036, 11.119]], "sites_fractional": [["N", 0.1894, 0.1799, 0.4001], ["O", 0.4455, 0.5289, 0.3475], ["N", 0.6449, 0.427, 0.5447], ["O", 0.0483, 0.056, 0.5943], ["N", 0.7005, 0.9648, 0.0741], ["O", 0.919, 0.2692, 0.0555], ["O", 0.4019, 0.0986, 0.5679], ["Hf", 0.6235, 0.5578, 0.3842], ["Hf", 0.6117, 0.0618, 0.9557], ["Hf", 0.1361, 0.0852, 0.2425], ["O", 0.528, 0.5794, 0.1226], ["N", 0.301, 0.446, 0.7548], ["O", 0.2592, 0.5176, 0.5097], ["N", 0.2516, 0.936, 0.6895], ["Be", 0.5735, 0.8536, 0.3368], ["N", 0.5837, 0.7229, 0.2893], ["Hf", 0.79, 0.0878, 0.734], ["Be", 0.3439, 0.4566, 0.4107], ["Hf", 0.0878, 0.9565, 0.7906], ["Hf", 0.1776, 0.7119, 0.0328], ["O", 0.8579, 0.5707, 0.636], ["Hf", 0.4086, 0.6728, 0.2402], ["Hf", 0.6508, 0.7807, 0.1187], ["Be", 0.2207, 0.1788, 0.8981], ["Hf", 0.9819, 0.7001, 0.5647], ["Hf", 0.8033, 0.0032, 0.2328], ["Be", 0.3506, 0.9112, 0.1651], ["O", 0.4686, 0.9447, 0.9033], ["O", 0.8725, 0.1011, 0.4019], ["Be", 0.0315, 0.7169, 0.8431], ["Be", 0.831, 0.6503, 0.9756], ["Be", 0.2379, 0.8207, 0.3314], ["Hf", 0.2092, 0.0446, 0.515], ["O", 0.4594, 0.9335, 0.3535], ["Hf", 0.0901, 0.4312, 0.4262], ["Hf", 0.9234, 0.7007, 0.2961], ["Be", 0.6073, 0.5446, 0.0124], ["O", 0.7947, 0.5732, 0.3105], ["O", 0.5033, 0.153, 0.0651], ["N", 0.898, 0.9853, 0.8352], ["Hf", 0.9114, 0.3882, 0.6345], ["N", 0.9019, 0.3701, 0.4407], ["Be", 0.7906, 0.9, 0.4771], ["N", 0.9694, 0.034, 0.1605], ["O", 0.0934, 0.4449, 0.0466], ["Be", 0.5046, 0.7376, 0.6223], ["O", 0.7449, 0.9646, 0.5936], ["O", 0.7301, 0.801, 0.7679], ["N", 0.0879, 0.4135, 0.6248], ["Hf", 0.5216, 0.2954, 0.5718], ["Be", 0.3849, 0.1321, 0.1424], ["O", 0.8109, 0.8127, 0.2029], ["Be", 0.6624, 0.2967, 0.8068], ["Be", 0.0169, 0.3336, 0.1352], ["N", 0.5322, 0.2768, 0.7522], ["O", 0.5994, 0.6612, 0.5368], ["O", 0.71, 0.176, 0.233], ["O", 0.3844, 0.2369, 0.2376], ["Hf", 0.5731, 0.3003, 0.165], ["O", 0.2304, 0.3117, 0.9414], ["O", 0.3529, 0.7339, 0.9409], ["Be", 0.2283, 0.4518, 0.6273], ["Be", 0.4244, 0.8431, 0.9777], ["O", 0.3366, 0.1558, 0.8278], ["O", 0.645, 0.3793, 0.3101], ["N", 0.5187, 0.8835, 0.6253], ["O", 0.4668, 0.8433, 0.1123], ["Be", 0.9992, 0.5309, 0.1151], ["Be", 0.6553, 0.898, 0.6908], ["Hf", 0.4125, 0.0085, 0.7366], ["O", 0.8787, 0.5322, 0.0302], ["O", 0.6863, 0.9324, 0.3769], ["O", 0.8625, 0.2066, 0.6136], ["O", 0.2654, 0.8013, 0.1921], ["Hf", 0.1247, 0.4407, 0.8473], ["O", 0.9561, 0.3777, 0.8233], ["O", 0.4204, 0.3727, 0.0632], ["Be", 0.1819, 0.9921, 0.0081], ["O", 0.5484, 0.6626, 0.7582], ["Hf", 0.2499, 0.3786, 0.1332], ["O", 0.3828, 0.3296, 0.464], ["O", 0.1778, 0.9388, 0.3707], ["Hf", 0.8219, 0.3797, 0.9532], ["O", 0.7264, 0.4216, 0.7915], ["O", 0.3599, 0.7016, 0.6379], ["O", 0.0421, 0.6649, 0.1515], ["Hf", 0.7615, 0.2527, 0.4016], ["N", 0.0208, 0.5931, 0.4163], ["Hf", 0.547, 0.0032, 0.4942], ["O", 0.3065, 0.7175, 0.3903], ["N", 0.8978, 0.8076, 0.448], ["Be", 0.3056, 0.2629, 0.3602], ["N", 0.1407, 0.8659, 0.9456], ["Be", 0.2558, 0.802, 0.6392], ["O", 0.1268, 0.2486, 0.1656], ["O", 0.627, 0.1726, 0.4963], ["N", 0.2775, 0.0327, 0.1253], ["N", 0.108, 0.0969, 0.9212], ["O", 0.2389, 0.4104, 0.3115], ["O", 0.9961, 0.7979, 0.7299], ["O", 0.6582, 0.401, 0.0402], ["Be", 0.8647, 0.8316, 0.8184], ["Be", 0.8866, 0.4673, 0.3297], ["Hf", 0.9375, 0.0981, 0.9902], ["Be", 0.4248, 0.5171, 0.0504], ["O", 0.3005, 0.5642, 0.1089], ["Be", 0.9409, 0.1169, 0.5263], ["O", 0.9133, 0.7325, 0.9122], ["N", 0.7474, 0.1968, 0.8869], ["Hf", 0.364, 0.6186, 0.8051], ["O", 0.4722, 0.5132, 0.9135], ["O", 0.159, 0.7375, 0.5663], ["Hf", 0.6797, 0.5562, 0.6663], ["Hf", 0.4043, 0.3359, 0.864], ["Be", 0.6485, 0.7237, 0.8444], ["O", 0.6259, 0.0238, 0.7713], ["N", 0.1455, 0.6194, 0.8653], ["Be", 0.266, 0.6593, 0.5096], ["N", 0.6833, 0.6678, 0.9739], ["O", 0.9789, 0.4353, 0.23]]}, "run_times": ["r²SCAN and HSE06 on the channel in our DFT code, 2 runs (3 to 12 atoms): 8 to 30 s each on 16 vCPUs (AMD EPYC, Intel Xeon).", "melt, quench and vibrations of the glass with PET-MAD, 6 runs (120 atoms): 2,384 to 2,789 s each on 4 vCPUs (AMD EPYC).", "r²SCAN relaxation of the glass in our DFT code, 6 runs (120 atoms): 161 to 2,088 s each on 16 vCPUs (AMD EPYC, Intel Xeon).", "levels of the glass in our DFT code, once with HSE06 and twice with dielectric-dependent PBE0, 6 runs (120 atoms): 482 to 999 s each on 16 vCPUs (AMD EPYC, Intel Xeon).", "melt and quench of the film with PET-MAD, 16 runs (145 atoms): 2,393 to 2,933 s each on 4 vCPUs (AMD EPYC).", "relaxation of the sheet on the film with PET-MAD and D3, 16 runs (181 atoms): 491 to 1,113 s each on 4 vCPUs (AMD EPYC).", "r²SCAN+rVV10 relaxation of the stack in our DFT code, 16 runs (181 atoms): 78 to 226 s each on 16 vCPUs (AMD EPYC, Intel Xeon)."]}